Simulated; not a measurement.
{"formula": "Au4AlSn", "space_group": "C2/m", "property": "Mössbauer parameters", "of": {"nucleus": "119Sn"}, "method": {"name": "r²SCAN", "program": "dft", "known_error": "In our tests its isomer shifts missed 27 measured ones by 0.12 mm/s on average, and its splittings were typically a quarter off, and too large for tin(II)."}, "notes": ["The parameters are for atoms at rest. Velocities are for the γ ray of 23.87 keV. The splitting has the sign of eQVzz, for the excited level's tabulated quadrupole moment Q of −132 mb (Stone, IAEA, INDC(NDS)-0833, 2021).", "The isomer shift is against CaSnO₃ or SnO₂, from the density at the nucleus by a straight line that is fitted to the measured shifts of 27 sites. How well it ranks similar crystals hasn't been tested.", "Spin–orbit coupling is left out, which can move the gradients at and beside Au and Sn. In our tests it moved some heavy elements' by next to nothing, and Bi's in Bi₂Se₃ by over half."], "structure": {"cell": {"a": 5.246, "b": 5.054, "c": 8.367, "beta": 92.38}, "sites": [["Au", "4i", 0.0289, 0, 0.6804], ["Au", "4i", 0.4485, 0, 0.1556], ["Al", "2a", 0, 0, 0], ["Sn", "2d", 0, 0.5, 0.5]], "relaxed_in": "r²SCAN", "starting_structure": "a calculated one from the Alexandria database"}, "values": {"sites": {"Sn": {"isomer_shift_mm_per_s": 2.39, "quadrupole_splitting_mm_per_s": 0.97, "Vzz_1e21_V_per_m2": -11.0, "asymmetry": 0.67, "Vzz_axis": "towards a neighbouring Au"}}}, "ground_state": {"method": "r²SCAN", "program": "dft", "energy_above_hull_meV_per_atom": 69, "magnetic_order": "none"}, "notes_on_the_results": {"notes": ["By Löwdin's projections, Sn's valence shell holds 1.71 s and 2.77 p electrons, of which the p orbital along the axis of Vzz holds 1.05 electrons, and the two across it 0.86 each on average. These counts move charge from anions to cations, so they compare only between sites with like neighbours, and to about 0.03 electron. In our tests an imbalance of under 0.2 electron followed the gradient poorly. In a few test crystals an s electron was worth about +3.6 mm/s of shift, and a p electron −0.4."]}, "run_times": {"this_property": ["r²SCAN single point with electric field gradients, 2 runs (6 atoms): 13 s (1,690 k-points) and 24 s (3,388 k-points) on 16 vCPUs (AMD EPYC).", "r²SCAN single point (6 atoms, 784 k-points): 38 s on 4 vCPUs (Intel Xeon).", "Together these used 12 vCPU-minutes."]}}